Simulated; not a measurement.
{"series": "On chlorides, heavier halides and chlorinated surfaces, a metal atom takes as many Me₂amd as its valence", "what_changes": "the surface", "about": "These values are gathered from the members' own records, and the series may have further members that aren't given here. A pair of members is compared in the methods that have both. The methods disagree on it if two put it in opposite orders, each by more than any stated margin, and it's otherwise too close to tell if one is within that margin. Signs are counted likewise. A percentage is null where the mean size is within the margin. Agreement between methods doesn't show that they're right.", "quantities": [{"quantity": "the energy to take up the last ligand from its acid, in eV"}, {"quantity": "the energy for the atom to leave with its ligands, in eV"}, {"quantity": "the energy of the whole removal from this site, in eV"}, {"quantity": "the energy of the whole removal from the bulk crystal, in eV", "methods_and_checks": ["A model of a step in thermal atomic layer etching. Materials and reagents are varied systematically, so this pair needn't be a known or workable etch. Each value is the energy of its equation's right side less the left, so a large positive one is a very unfavourable step. What isn't in square brackets is a gas. Each gas is the one written molecule, though some would condense or form dimers, as those of Al and Ga do strongly. Plane-wave PAW DFT, with no zero-point terms. Learned potentials proposed the structures, r²SCAN+rVV10 converged them, and any other method is a single point on those. RPBE has no dispersion term, so can put a state that dispersion binds, as it does a large adsorbed molecule, far too high. This sort missed our check against the temperatures at which chlorosilanes and TiCl₄ begin to etch fluoride powders, which tests only an order. Over 17 cases, the energy of an atom's whole removal from one flat face in r²SCAN+rVV10 put 28 of 38 like pairs (74%) in the measured order, where the mark was 75% and chance gives 50%. Those cases rest on seven slabs, and no other ligand or sort of surface was tested. With two or more ligands on the atom, one search alone can miss a far lower form. "], "members": [{"member": "AgCl(100)", "note": "[Ag's share of the crystal] + H(Me₂amd) → Ag(Me₂amd) + HCl. It doesn't depend on the face. Its own record lists a doubt.", "r²SCAN+rVV10": 3.57, "HSE06-D3(BJ)": 3.58, "rev-vdW-DF2": 3.05, "RPBE": 2.19, "ωB97M-V": 3.5}, {"member": "CoCl₂(10-14)", "note": "[Co's share of the crystal] + 2 H(Me₂amd) → Co(Me₂amd)₂ + 2 HCl. In r²SCAN+rVV10 another spin of Co(Me₂amd)₂ lies within 0.3 eV, which the other methods didn't calculate and may prefer. The Co ion's spin changes, on which methods differ much. It doesn't depend on the face.", "r²SCAN+rVV10": 2.92, "HSE06-D3(BJ)": 3.3, "rev-vdW-DF2": 1.96, "RPBE": 1.45, "ωB97M-V": 3.34}, {"member": "CoCl₂(10-14) with one added CoCl₂ unit", "note": "[Co's share of the crystal] + 2 H(Me₂amd) → Co(Me₂amd)₂ + 2 HCl. In r²SCAN+rVV10 another spin of Co(Me₂amd)₂ lies within 0.3 eV, which the other methods didn't calculate and may prefer. The Co ion's spin changes, on which methods differ much. It doesn't depend on the face.", "r²SCAN+rVV10": 2.92, "HSE06-D3(BJ)": 3.3, "rev-vdW-DF2": 1.96, "RPBE": 1.45, "ωB97M-V": 3.34}, {"member": "CuCl(110)", "note": "[Cu's share of the crystal] + H(Me₂amd) → Cu(Me₂amd) + HCl. It doesn't depend on the face. Its own record lists a doubt.", "r²SCAN+rVV10": 3.57, "HSE06-D3(BJ)": 3.58, "rev-vdW-DF2": 3.09, "RPBE": 2.38, "ωB97M-V": 3.35}, {"member": "CuCl₂(001)", "note": "[Cu's share of the crystal] + 2 H(Me₂amd) → Cu(Me₂amd)₂ + 2 HCl. It doesn't depend on the face. Its own record lists a doubt.", "r²SCAN+rVV10": 2.61, "HSE06-D3(BJ)": 2.64, "rev-vdW-DF2": 2.34, "RPBE": 1.59}, {"member": "LaCl₃(10-10)", "note": "[La's share of the crystal] + 3 H(Me₂amd) → La(Me₂amd)₃ + 3 HCl. It doesn't depend on the face.", "r²SCAN+rVV10": 5.14, "HSE06-D3(BJ)": 5.22, "rev-vdW-DF2": 4.68, "RPBE": 3.52, "ωB97M-V": 5.32}, {"member": "MgCl₂(10-14)", "note": "[Mg's share of the crystal] + 2 H(Me₂amd) → Mg(Me₂amd)₂ + 2 HCl. It doesn't depend on the face.", "r²SCAN+rVV10": 3.28, "HSE06-D3(BJ)": 3.39, "rev-vdW-DF2": 2.97, "RPBE": 2.31, "ωB97M-V": 3.35}, {"member": "MnCl₂(10-14)", "note": "[Mn's share of the crystal] + 2 H(Me₂amd) → Mn(Me₂amd)₂ + 2 HCl. It doesn't depend on the face.", "r²SCAN+rVV10": 3.35, "HSE06-D3(BJ)": 3.49, "rev-vdW-DF2": 2.91, "RPBE": 2.17, "ωB97M-V": 3.51}, {"member": "NiCl₂(10-14)", "note": "[Ni's share of the crystal] + 2 H(Me₂amd) → Ni(Me₂amd)₂ + 2 HCl. The Ni ion's spin changes, on which methods differ much. It doesn't depend on the face.", "r²SCAN+rVV10": 2.93, "HSE06-D3(BJ)": 3.13, "rev-vdW-DF2": 1.95, "RPBE": 1.41, "ωB97M-V": 3.14}, {"member": "NiCl₂(10-14) with one added NiCl₂ unit", "note": "[Ni's share of the crystal] + 2 H(Me₂amd) → Ni(Me₂amd)₂ + 2 HCl. The Ni ion's spin changes, on which methods differ much. It doesn't depend on the face.", "r²SCAN+rVV10": 2.93, "HSE06-D3(BJ)": 3.13, "rev-vdW-DF2": 1.95, "RPBE": 1.41, "ωB97M-V": 3.14}, {"member": "α-PdCl₂(110)", "note": "[Pd's share of the crystal] + 2 H(Me₂amd) → Pd(Me₂amd)₂ + 2 HCl. It doesn't depend on the face.", "r²SCAN+rVV10": 2.15, "HSE06-D3(BJ)": 2.27, "rev-vdW-DF2": 1.8, "RPBE": 1.1}, {"member": "δ-ZnCl₂(100)", "note": "[Zn's share of the crystal] + 2 H(Me₂amd) → Zn(Me₂amd)₂ + 2 HCl. It doesn't depend on the face.", "r²SCAN+rVV10": 2.85, "HSE06-D3(BJ)": 2.93, "rev-vdW-DF2": 2.57, "RPBE": 1.99, "ωB97M-V": 2.89}], "agreement": {"margin": 0.03, "all methods but RPBE": {"on_each_member's_sign": {"agree": 12, "disagree": 0}, "on_each_pair's_order": {"agree": 43, "disagree": 11, "too_close_to_tell": 12}}, "all methods": {"on_each_member's_sign": {"agree": 12, "disagree": 0}, "on_each_pair's_order": {"agree": 42, "disagree": 12, "too_close_to_tell": 12}}, "HSE06-D3(BJ) against r²SCAN+rVV10": {"on_each_member's_sign": {"agree": 12, "disagree": 0}, "on_each_pair's_order": {"agree": 59, "disagree": 0, "too_close_to_tell": 7}, "mean_difference": 0.145, "mean_absolute_difference_as_percent_of_the_mean_size": 4.6, "mean_absolute_difference_in_changes_between_members_as_percent_of_their_mean_size": 18.8}, "rev-vdW-DF2 against r²SCAN+rVV10": {"on_each_member's_sign": {"agree": 12, "disagree": 0}, "on_each_pair's_order": {"agree": 50, "disagree": 9, "too_close_to_tell": 7}, "mean_difference": -0.583, "mean_absolute_difference_as_percent_of_the_mean_size": 18.3, "mean_absolute_difference_in_changes_between_members_as_percent_of_their_mean_size": 44.1}, "ωB97M-V against r²SCAN+rVV10": {"on_each_member's_sign": {"agree": 10, "disagree": 0}, "on_each_pair's_order": {"agree": 31, "disagree": 1, "too_close_to_tell": 13}, "mean_difference": 0.142, "mean_absolute_difference_as_percent_of_the_mean_size": 6.0, "mean_absolute_difference_in_changes_between_members_as_percent_of_their_mean_size": 34.9}, "RPBE against r²SCAN+rVV10": {"on_each_member's_sign": {"agree": 12, "disagree": 0}, "on_each_pair's_order": {"agree": 48, "disagree": 10, "too_close_to_tell": 8}, "mean_difference": -1.27, "mean_absolute_difference_as_percent_of_the_mean_size": 39.9, "mean_absolute_difference_in_changes_between_members_as_percent_of_their_mean_size": 40.1}}}]}